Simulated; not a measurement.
{"formula": "Ca4PtO6", "space_group": "R-3c", "property": "Raman spectrum", "method": {"name": "harmonic modes at Γ, from force constants, Born charges and Raman tensors by perturbation theory in r²SCAN, with Placzek's formula for a powder's areas at 532 nm and 300 K, off resonance", "program": "The DFT code, with our own scripts for the modes, their symmetries and their areas", "known_error": "In our tests on 40 insulators, half of 110 measured Raman lines were met within 1.4%, and nine in ten within 7%; the line of largest area was the one that is measured strongest in 8 of 10 crystals (whose spectra we took from memory), and no efficiency was set against a measured one."}, "notes": ["Strongest means of largest area. Widths aren't calculated, and a narrow line may stand taller.", "Only a few kinds of bond are examined in naming a mode's motion, so it may also stretch others.", "The values leave out spin–orbit coupling.", "The remaining notes are on the crystal's structure and ground state.", "In our tests on compounds of Rh, Ir, Pd, Pt or Au with oxygen or a halogen, the gap in r²SCAN was typically 30 to 50% narrower than HSE06's, which may itself be too wide."], "caution": "Some of these results are doubtful; see the notes after them.", "values": {"lines_allowed_by_symmetry": 14, "strongest_line_cm-1": 628, "strongest_line_percent_of_area": 33, "strongest_line_efficiency_1e-9_per_cm_per_sr": 360, "total_efficiency_1e-9_per_cm_per_sr": 1100, "lines": [{"frequency_cm-1": 113, "symmetry": "Eg", "area_percent_of_strongest": "<1", "kinetic_energy_and_motion": "Ca 70%, O 30%"}, {"frequency_cm-1": 154, "symmetry": "A1g", "area_percent_of_strongest": 5, "kinetic_energy_and_motion": "Ca 99%"}, {"frequency_cm-1": 167, "symmetry": "Eg", "area_percent_of_strongest": 4, "kinetic_energy_and_motion": "Ca 95%"}, {"frequency_cm-1": 216, "symmetry": "Eg", "area_percent_of_strongest": 15, "kinetic_energy_and_motion": "Ca 74%, O 26%"}, {"frequency_cm-1": 219, "symmetry": "A1g", "area_percent_of_strongest": 2, "kinetic_energy_and_motion": "O 99%; turns PtO₆ groups"}, {"frequency_cm-1": 248, "symmetry": "Eg", "area_percent_of_strongest": 10, "kinetic_energy_and_motion": "O 72%, Ca 28%"}, {"frequency_cm-1": 286, "symmetry": "Eg", "area_percent_of_strongest": 2, "kinetic_energy_and_motion": "Ca 61%, O 39%"}, {"frequency_cm-1": 312, "symmetry": "Eg", "area_percent_of_strongest": 6, "kinetic_energy_and_motion": "O 58%, Ca 42%"}, {"frequency_cm-1": 357, "symmetry": "Eg", "area_percent_of_strongest": 4, "kinetic_energy_and_motion": "O 78%, Ca 22%"}, {"frequency_cm-1": 373, "symmetry": "Eg", "area_percent_of_strongest": 17, "kinetic_energy_and_motion": "O 92%; bends PtO₆ groups"}, {"frequency_cm-1": 432, "symmetry": "A1g", "area_percent_of_strongest": 3, "kinetic_energy_and_motion": "O 100%; bends PtO₆ groups"}, {"frequency_cm-1": 597, "symmetry": "Eg", "area_percent_of_strongest": 97, "kinetic_energy_and_motion": "O 100%; stretches Pt–O antisymmetrically"}, {"frequency_cm-1": 611, "symmetry": "Eg", "area_percent_of_strongest": 34, "kinetic_energy_and_motion": "O 99%; stretches Pt–O antisymmetrically"}, {"frequency_cm-1": 628, "symmetry": "A1g", "area_percent_of_strongest": 100, "kinetic_energy_and_motion": "O 100%; stretches Pt–O symmetrically"}], "optical_modes_by_where_symmetry_allows_them": {"Raman": "4A1g + 10Eg", "infrared": "6A2u + 11Eu", "neither Raman nor infrared": "5A1u + 6A2g"}, "mean_electronic_permittivity": 4.33}, "structure": {"cell": {"a": 9.317, "c": 11.209}, "sites": [["Ca", "6a", 0, 0, 0.25], ["Ca", "18e", 0.3635, 0, 0.25], ["Pt", "6b", 0, 0, 0], ["O", "36f", 0.0334, 0.1923, 0.3951]], "relaxed_in": "r²SCAN", "starting_structure": "a measured one from the Crystallography Open Database"}, "ground_state": {"method": "r²SCAN", "program": "dft", "energy_above_hull_meV_per_atom": 5, "magnetic_order": "none"}, "notes_on_the_results": {"notes": ["The line at 597 cm⁻¹ is 97% as strong as the strongest, so a small error could make them change places.", "In the vibration at 628 cm⁻¹, with the largest move of an atom taken as 0.1 Å, the first-order changes of length include +0.10 Å for Pt–O (2.03 Å long) and −0.10 to +0.03 Å for Ca–O (2.32 to 2.73 Å long, and changing most at 2.40).", "With a least direct gap of only 2.88 eV in r²SCAN, the Raman strengths are rough, and in our test a gap of 1.2 eV gave ZnO the wrong strongest line. They grow fast as a gap narrows, so any error in the gap shows in them, and a laser of 2.33 eV that is near the real gap, or above it, gives other strengths, by resonance.", "A separate calculation of its harmonic spectrum, by frozen waves, found no imaginary mode at its own wavevectors."]}, "run_times": {"this_property": ["r²SCAN DFPT Γ-point phonons, permittivity and Born charges with their ground state (22 atoms, 54 k-points, further k-points of its own for the field's response): 52 s on 16 vCPUs (AMD EPYC).", "r²SCAN DFPT Raman tensors and χ⁽²⁾ with their ground state (22 atoms, 4×4×4 k-mesh, further k-points of its own for the field's response): 41 s on 16 vCPUs (AMD EPYC).", "Together these used 25 vCPU-minutes."]}}